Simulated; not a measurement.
{"material": "Co(0001) on SiC(11−20) (4H structure)", "family": "metal films on ceramics with which they would react", "design": {"metal": "Co(0001)", "substrate": "4H-SiC(11-20)"}, "interface": "Co(0001) on SiC(11−20) (4H structure)", "metal_structure": "hcp", "model": "A clean film on a clean face, at 0 K. It is strained to a common cell with at least six of its atoms to a layer, and never to a smaller one or a multiple of that, even where the two lattices match, so it usually meets the face at many different sites. The work of adhesion is the work to part them, or twice the metal's surface energy if that is less. The contact angle follows from it by the Young–Dupré equation.", "method": "r²SCAN+rVV10 with PAW at 450 eV, in the DFT code. The learned potential PET-MAD searched for the face's reconstruction and the film's placing, and DFT relaxed the lowest that it found, with the ceramic's lower half held and the film's outer layers rigid. There is no dipole correction. Each material's crystal and surface energy, and an insulator's band edges, were calculated once beforehand, and aren't among this design's timed runs.", "check_against_measurements": {"summary": "This method failed its check. On 45 pairs that would react, changes in the work of adhesion were 1.3 J/m² from those of liquid drops, mostly read at second hand, where 0.45 was allowed and predicting none gives 0.94. Under half of the large changes had the right sign. The drops' works were divided by 0.78, for temperature. A real drop lies on the products of its reaction, while this film lies on the unreacted crystal. The angle was not scored, and the height and any barrier are unchecked.", "properties": {}}, "warnings": ["The pair was screened for reactions by a potential with no spin, which can miss this metal's."], "work_of_adhesion_J_per_m2": 3.39, "work_to_part_J_per_m2": 3.39, "work_to_part_before_sides_relax_J_per_m2": 4.31, "work_to_part_by_PET_MAD_J_per_m2": 3.83, "given_back_as_sides_relax_J_per_m2": {"film": 0.28, "ceramic": 0.64}, "contact_angle_degrees": 71, "metal_surface_energy_J_per_m2": 2.55, "ceramic_surface_energy_mean_of_both_faces_J_per_m2": 3.26, "first_layer_above_highest_ceramic_atom_angstrom": 1.8, "first_layer_to_nearest_ceramic_atom": {"Co–Si": {"least_angstrom": 2.24, "mean_angstrom": 2.51, "film_atoms": 21, "film_atoms_near_the_least": 13, "near_means_within_angstrom": 0.35}, "Co–C": {"least_angstrom": 2.0, "mean_angstrom": 2.34, "film_atoms": 21, "film_atoms_near_the_least": 15, "near_means_within_angstrom": 0.35}}, "in_the_top_angstrom_of_a_cell_of_the_bare_face": "4 C and 4 Si", "area_angstrom2": 107.2, "film_principal_strains": [0.0292, -0.0569], "angle_as_laid_between_film_shortest_in_plane_bond_and_face_shortest_repeat_degrees": 11.9, "k_mesh": [3, 3, 1], "electron_barrier_with_HSE06_edges_eV": 1.56, "ceramic_HSE06_gap_on_its_mesh_eV": 3.14, "barrier_range_over_the_middle_atoms_eV": 0.21, "barrier_definition": "The bulk's HSE06 conduction edge, lined up on the electrostatic potential at the slab's middle atoms, less the slab's r²SCAN+rVV10 Fermi level. The range is the span of those atoms' line-ups. That span is between single sites of a thin, relaxed slab, and isn't the mean's error. In 173 test designs the innermost atoms alone moved the mean by at most about 0.25 eV.", "bulk_HSE06_and_r2SCAN_edges_seconds_on_16_CPUs": 20, "crystals": ["SiC is indexed in P63mc, with a = 3.075 Å, c = 10.067 Å, as DFT relaxed it. It started from the Materials Project's entry mp-11714, which PET-MAD relaxed first."], "structure_relaxed_by_PET_MAD": {"cell_angstrom": [[-10.651, 0.0, 0.0], [-5.326, -10.067, 0.0], [0.0, 0.0, 26.436]], "elements": ["Si", "Si", "Si", "Si", "Si", "Si", "Si", "Si", "C", "C", "C", "C", "C", "C", "C", "C", "Si", "Si", "Si", "Si", "Si", "Si", "Si", "Si", "C", "C", "C", "C", "C", "C", "C", "C", "Si", "Si", "Si", "Si", "Si", "Si", "Si", "Si", "C", "C", "C", "C", "C", "C", "C", "C", "Si", "Si", "Si", "Si", "Si", "Si", "C", "C", "C", "C", "C", "C", "Si", "Si", "C", "C", "Si", "Si", "Si", "Si", "Si", "Si", "Si", "Si", "C", "C", "C", "C", "C", "C", "C", "C", "Si", "Si", "Si", "Si", "C", "C", "C", "C", "Si", "Si", "Si", "Si", "C", "C", "C", "C", "Co", "Co", "Co", "Co", "Co", "Co", "Co", "Co", "Co", "Co", "Co", "Co", "Co", "Co", "Co", "Co", "Co", "Co", "Co", "Co", "Co", "Co", "Co", "Co", "Co", "Co", "Co", "Co", "Co", "Co", "Co", "Co", "Co", "Co", "Co", "Co", "Co", "Co", "Co", "Co", "Co", "Co", "Co", "Co", "Co", "Co", "Co", "Co", "Co", "Co", "Co", "Co", "Co", "Co", "Co", "Co", "Co", "Co", "Co", "Co", "Co", "Co", "Co", "Co", "Co", "Co", "Co", "Co", "Co", "Co", "Co", "Co", "Co", "Co", "Co", "Co", "Co", "Co", "Co", "Co", "Co", "Co", "Co", "Co"], "positions_angstrom": [[-8.155, -0.104, 5.727], [-2.83, -0.104, 5.727], [-7.819, -5.138, 5.728], [-13.144, -5.138, 5.728], [-6.4, -2.604, 5.771], [-11.726, -2.604, 5.771], [-9.574, -7.636, 5.772], [-4.248, -7.636, 5.772], [-7.981, -1.846, 5.5], [-2.655, -1.846, 5.5], [-7.993, -6.879, 5.5], [-13.319, -6.879, 5.5], [-6.244, -4.338, 5.589], [-11.57, -4.338, 5.589], [-9.731, -9.37, 5.589], [-15.056, -9.37, 5.589], [-5.33, -10.048, 7.027], [-10.656, -10.048, 7.027], [-10.645, -5.015, 7.027], [-5.32, -5.015, 7.027], [-8.868, -2.502, 6.996], [-3.543, -2.502, 6.996], [-7.107, -7.535, 6.996], [-12.432, -7.535, 6.996], [-10.629, -1.859, 7.049], [-5.304, -1.859, 7.049], [-10.671, -6.892, 7.049], [-5.346, -6.892, 7.049], [-8.89, -4.386, 7.034], [-3.564, -4.386, 7.034], [-7.086, -9.419, 7.034], [-12.411, -9.419, 7.034], [-7.988, -0.0, 8.603], [-2.663, -0.0, 8.603], [-7.988, -5.033, 8.603], [-2.663, -5.033, 8.603], [-6.213, -2.517, 8.603], [-11.539, -2.517, 8.603], [-9.764, -7.55, 8.603], [-4.438, -7.55, 8.603], [-7.988, -1.887, 8.603], [-2.663, -1.887, 8.603], [-7.988, -6.92, 8.603], [-13.314, -6.92, 8.603], [-6.213, -4.41, 8.603], [-11.539, -4.41, 8.603], [-9.764, -9.443, 8.603], [-15.089, -9.443, 8.603], [0.007, 0.001, 10.131], [-5.337, -0.01, 10.116], [-10.653, -5.021, 10.137], [-5.319, -5.033, 10.129], [-8.877, -2.518, 10.139], [-3.55, -2.522, 10.13], [-10.65, -1.882, 10.16], [-5.326, -1.895, 10.147], [-10.658, -6.911, 10.116], [-5.323, -6.917, 10.141], [-8.874, -4.41, 10.146], [-3.543, -4.408, 10.158], [-7.087, -7.554, 10.126], [-12.429, -7.546, 10.131], [-7.092, -9.445, 10.147], [-12.434, -9.444, 10.154], [-13.306, -10.078, 11.728], [-8.0, -10.064, 11.689], [-7.986, -5.053, 11.697], [-2.65, -5.021, 11.732], [-6.217, -2.531, 11.699], [-11.53, -2.478, 11.741], [-9.748, -7.564, 11.634], [-4.434, -7.535, 11.696], [-7.976, -1.886, 11.676], [-2.66, -1.878, 11.669], [-7.991, -6.926, 11.643], [-13.335, -6.898, 11.661], [-6.218, -4.416, 11.659], [-11.536, -4.361, 11.681], [-9.747, -9.443, 11.616], [-15.078, -9.419, 11.66], [-0.05, 0.122, 13.165], [-5.275, -0.023, 13.121], [-10.662, -5.099, 13.158], [-5.346, -5.035, 13.187], [-10.636, -1.829, 13.301], [-5.359, -1.88, 13.231], [-10.668, -6.933, 13.057], [-5.335, -6.975, 13.235], [-8.869, -2.532, 13.19], [-3.559, -2.502, 13.166], [-7.173, -7.52, 13.221], [-12.396, -7.559, 13.132], [-8.832, -4.412, 13.234], [-3.544, -4.416, 13.308], [-7.206, -9.467, 13.285], [-12.397, -9.448, 13.257], [-11.144, -2.852, 14.939], [-2.784, -3.408, 15.002], [-5.145, -3.823, 15.112], [-3.551, -5.684, 14.949], [-7.402, -4.322, 14.735], [-5.919, -6.256, 15.012], [-4.422, -8.068, 14.74], [-9.605, -4.766, 15.095], [-8.175, -6.788, 15.113], [-6.619, -8.768, 15.135], [-15.666, -10.713, 15.129], [-11.929, -5.243, 15.111], [-10.46, -7.137, 14.958], [-8.925, -9.113, 14.872], [-7.387, -11.016, 14.851], [-12.814, -7.616, 15.249], [-11.28, -9.433, 15.074], [-4.381, -1.381, 14.967], [-13.494, -9.938, 14.882], [-6.626, -1.933, 14.823], [-8.788, -2.439, 15.357], [-1.839, -2.343, 16.899], [-4.12, -2.786, 17.0], [-6.465, -3.263, 16.904], [-4.906, -5.208, 16.99], [-8.684, -3.872, 17.084], [-7.177, -5.676, 16.927], [-5.663, -7.647, 16.975], [-10.98, -4.255, 16.97], [-9.473, -6.196, 17.014], [-7.935, -8.123, 17.007], [-6.385, -10.078, 17.032], [-2.63, -4.753, 17.012], [-11.737, -6.649, 17.023], [-10.194, -8.576, 16.919], [-8.676, -10.502, 16.881], [-14.094, -7.081, 17.01], [-12.521, -9.045, 17.055], [-10.97, -10.963, 16.973], [-14.782, -9.471, 16.892], [-7.898, -1.242, 16.992], [-10.218, -1.928, 17.077], [-11.211, -2.851, 18.932], [-2.842, -3.33, 18.932], [-5.124, -3.81, 18.932], [-3.603, -5.727, 18.932], [-7.407, -4.289, 18.932], [-5.885, -6.207, 18.932], [-4.364, -8.124, 18.932], [-9.689, -4.769, 18.932], [-8.168, -6.686, 18.932], [-6.646, -8.604, 18.932], [-15.775, -10.521, 18.932], [-11.972, -5.248, 18.932], [-10.45, -7.165, 18.932], [-8.928, -9.083, 18.932], [-7.407, -11.0, 18.932], [-12.732, -7.645, 18.932], [-11.211, -9.562, 18.932], [-4.364, -1.413, 18.932], [-13.493, -10.042, 18.932], [-6.646, -1.892, 18.932], [-8.928, -2.372, 18.932], [-1.828, -2.372, 20.936], [-4.11, -2.851, 20.936], [-6.392, -3.33, 20.936], [-4.871, -5.248, 20.936], [-8.675, -3.81, 20.936], [-7.153, -5.727, 20.936], [-5.632, -7.645, 20.936], [-10.957, -4.289, 20.936], [-9.436, -6.207, 20.936], [-7.914, -8.124, 20.936], [-6.392, -10.042, 20.936], [-2.588, -4.768, 20.936], [-11.718, -6.686, 20.936], [-10.196, -8.603, 20.936], [-8.675, -10.521, 20.936], [-14.0, -7.165, 20.936], [-12.479, -9.083, 20.936], [-10.957, -11.0, 20.936], [-14.761, -9.562, 20.936], [-7.914, -1.413, 20.936], [-10.196, -1.892, 20.936]]}, "structure_relaxed_by_DFT": {"cell_angstrom": [[-10.651, 0.0, 0.0], [-5.326, -10.067, 0.0], [0.0, 0.0, 26.436]], "elements": ["Si", "Si", "Si", "Si", "Si", "Si", "Si", "Si", "C", "C", "C", "C", "C", "C", "C", "C", "Si", "Si", "Si", "Si", "Si", "Si", "Si", "Si", "C", "C", "C", "C", "C", "C", "C", "C", "Si", "Si", "Si", "Si", "Si", "Si", "Si", "Si", "C", "C", "C", "C", "C", "C", "C", "C", "Si", "Si", "Si", "Si", "Si", "Si", "C", "C", "C", "C", "C", "C", "Si", "Si", "C", "C", "Si", "Si", "Si", "Si", "Si", "Si", "Si", "Si", "C", "C", "C", "C", "C", "C", "C", "C", "Si", "Si", "Si", "Si", "C", "C", "C", "C", "Si", "Si", "Si", "Si", "C", "C", "C", "C", "Co", "Co", "Co", "Co", "Co", "Co", "Co", "Co", "Co", "Co", "Co", "Co", "Co", "Co", "Co", "Co", "Co", "Co", "Co", "Co", "Co", "Co", "Co", "Co", "Co", "Co", "Co", "Co", "Co", "Co", "Co", "Co", "Co", "Co", "Co", "Co", "Co", "Co", "Co", "Co", "Co", "Co", "Co", "Co", "Co", "Co", "Co", "Co", "Co", "Co", "Co", "Co", "Co", "Co", "Co", "Co", "Co", "Co", "Co", "Co", "Co", "Co", "Co", "Co", "Co", "Co", "Co", "Co", "Co", "Co", "Co", "Co", "Co", "Co", "Co", "Co", "Co", "Co", "Co", "Co", "Co", "Co", "Co", "Co"], "positions_angstrom": [[-8.155, -0.104, 5.727], [-2.83, -0.104, 5.727], [-7.819, -5.138, 5.728], [-13.144, -5.138, 5.728], [-6.4, -2.604, 5.771], [-11.726, -2.604, 5.771], [-9.574, -7.636, 5.772], [-4.248, -7.636, 5.772], [-7.981, -1.846, 5.5], [-2.655, -1.846, 5.5], [-7.993, -6.879, 5.5], [-13.319, -6.879, 5.5], [-6.244, -4.338, 5.589], [-11.57, -4.338, 5.589], [-9.731, -9.37, 5.589], [-15.056, -9.37, 5.589], [-5.33, -10.048, 7.027], [-10.656, -10.048, 7.027], [-10.645, -5.015, 7.027], [-5.32, -5.015, 7.027], [-8.868, -2.502, 6.996], [-3.543, -2.502, 6.996], [-7.107, -7.535, 6.996], [-12.432, -7.535, 6.996], [-10.629, -1.859, 7.049], [-5.304, -1.859, 7.049], [-10.671, -6.892, 7.049], [-5.346, -6.892, 7.049], [-8.89, -4.386, 7.034], [-3.564, -4.386, 7.034], [-7.086, -9.419, 7.034], [-12.411, -9.419, 7.034], [-7.988, -0.0, 8.603], [-2.663, -0.0, 8.603], [-7.988, -5.033, 8.603], [-2.663, -5.033, 8.603], [-6.213, -2.517, 8.603], [-11.539, -2.517, 8.603], [-9.764, -7.55, 8.603], [-4.438, -7.55, 8.603], [-7.988, -1.887, 8.603], [-2.663, -1.887, 8.603], [-7.988, -6.92, 8.603], [-13.314, -6.92, 8.603], [-6.213, -4.41, 8.603], [-11.539, -4.41, 8.603], [-9.764, -9.443, 8.603], [-15.089, -9.443, 8.603], [0.01, 0.0, 10.132], [-5.332, -0.001, 10.126], [-10.66, -5.022, 10.141], [-5.324, -5.035, 10.124], [-8.876, -2.512, 10.138], [-3.557, -2.518, 10.121], [-10.649, -1.881, 10.151], [-5.331, -1.888, 10.142], [-10.655, -6.909, 10.129], [-5.326, -6.917, 10.136], [-8.884, -4.405, 10.136], [-3.552, -4.406, 10.146], [-7.094, -7.55, 10.129], [-12.426, -7.543, 10.132], [-7.089, -9.44, 10.134], [-12.427, -9.437, 10.147], [-13.3, -10.071, 11.716], [-7.999, -10.064, 11.668], [-7.993, -5.047, 11.68], [-2.667, -5.024, 11.713], [-6.223, -2.529, 11.694], [-11.549, -2.486, 11.712], [-9.747, -7.55, 11.659], [-4.427, -7.547, 11.677], [-7.985, -1.878, 11.681], [-2.664, -1.875, 11.646], [-7.99, -6.918, 11.661], [-13.329, -6.898, 11.664], [-6.232, -4.413, 11.643], [-11.554, -4.367, 11.69], [-9.743, -9.426, 11.634], [-15.069, -9.427, 11.661], [-0.037, 0.082, 13.169], [-5.288, -0.026, 13.134], [-10.62, -5.055, 13.159], [-5.366, -5.081, 13.151], [-10.686, -1.832, 13.26], [-5.326, -1.875, 13.182], [-10.667, -6.895, 13.101], [-5.318, -6.974, 13.192], [-8.924, -2.526, 13.174], [-3.573, -2.523, 13.133], [-7.111, -7.567, 13.185], [-12.381, -7.556, 13.133], [-8.857, -4.391, 13.186], [-3.592, -4.403, 13.251], [-7.159, -9.458, 13.206], [-12.381, -9.428, 13.225], [-11.146, -2.975, 15.021], [-2.759, -3.508, 15.06], [-5.103, -3.903, 15.163], [-3.518, -5.774, 14.938], [-7.362, -4.47, 14.719], [-5.879, -6.35, 15.11], [-4.407, -8.204, 14.796], [-9.551, -4.846, 15.241], [-8.174, -6.867, 15.126], [-6.637, -8.868, 15.23], [-15.647, -10.817, 15.229], [-11.893, -5.378, 15.193], [-10.427, -7.282, 15.047], [-8.904, -9.226, 14.846], [-7.341, -11.149, 14.703], [-12.843, -7.728, 15.315], [-11.241, -9.574, 15.242], [-4.35, -1.496, 15.093], [-13.461, -10.109, 14.902], [-6.572, -1.999, 14.878], [-8.697, -2.515, 15.406], [-1.916, -2.377, 16.995], [-4.181, -2.857, 17.102], [-6.53, -3.317, 16.972], [-5.007, -5.23, 17.078], [-8.744, -3.88, 17.245], [-7.283, -5.733, 17.053], [-5.75, -7.675, 17.11], [-11.052, -4.294, 17.121], [-9.567, -6.263, 17.122], [-8.018, -8.174, 17.075], [-6.469, -10.152, 17.121], [-2.7, -4.802, 17.067], [-11.825, -6.718, 17.164], [-10.271, -8.628, 17.126], [-8.75, -10.518, 17.0], [-14.17, -7.13, 17.104], [-12.59, -9.11, 17.188], [-11.042, -11.055, 17.076], [-14.864, -9.517, 17.012], [-7.987, -1.334, 17.174], [-10.267, -1.976, 17.184], [-11.173, -2.974, 19.159], [-2.804, -3.453, 19.159], [-5.086, -3.932, 19.159], [-3.565, -5.85, 19.159], [-7.369, -4.412, 19.159], [-5.847, -6.329, 19.159], [-4.326, -8.247, 19.159], [-9.651, -4.891, 19.159], [-8.13, -6.808, 19.159], [-6.608, -8.726, 19.159], [-15.737, -10.643, 19.159], [-11.934, -5.37, 19.159], [-10.412, -7.288, 19.159], [-8.89, -9.205, 19.159], [-7.369, -11.123, 19.159], [-12.694, -7.767, 19.159], [-11.173, -9.685, 19.159], [-4.326, -1.536, 19.159], [-13.455, -10.164, 19.159], [-6.608, -2.015, 19.159], [-8.89, -2.494, 19.159], [-1.79, -2.494, 21.163], [-4.072, -2.974, 21.163], [-6.354, -3.453, 21.163], [-4.833, -5.37, 21.163], [-8.637, -3.932, 21.163], [-7.115, -5.85, 21.163], [-5.594, -7.767, 21.163], [-10.919, -4.412, 21.163], [-9.398, -6.329, 21.163], [-7.876, -8.247, 21.163], [-6.354, -10.164, 21.163], [-2.55, -4.891, 21.163], [-11.68, -6.808, 21.163], [-10.158, -8.726, 21.163], [-8.637, -10.643, 21.163], [-13.962, -7.288, 21.163], [-12.441, -9.205, 21.163], [-10.919, -11.123, 21.163], [-14.723, -9.685, 21.163], [-7.876, -1.536, 21.163], [-10.158, -2.015, 21.163]]}, "notes_on_the_results": {"warnings": ["By PET-MAD's energies of known phases, these two would react, by 0.33 eV an atom. This is their contact before any new phase has grown."]}, "run_times": ["search of a film's placings with PET-MAD (180 atoms): 145 s on 16 vCPUs (AMD EPYC).", "r²SCAN+rVV10 relaxation of a slab (180 atoms): 1,941 s on 60 vCPUs (AMD EPYC).", "r²SCAN+rVV10 relaxation of a slab, 5 runs (84 to 96 atoms): 108 to 4,947 s each on 16 vCPUs (AMD EPYC, Intel Xeon).", "r²SCAN+rVV10 levels of a slab (180 atoms): 206 s on 60 vCPUs (AMD EPYC)."]}